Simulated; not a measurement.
{"formula": "Hf4Rh7Ge6", "space_group": "Im-3m", "property": "electric field gradients and quadrupole couplings", "method": {"name": "r²SCAN", "program": "dft", "known_error": "In our tests on 74 crystals, 83 quadrupole couplings of various elements lay typically 10% from the measured ones, and within 25% four times in five, though small ones can be far off."}, "notes": ["The gradients are for atoms at rest. Vzz is the tensor's principal value of largest size. A coupling is the size of eQVzz/h, for the isotope's tabulated quadrupole moment Q (Stone, IAEA, INDC(NDS)-0833, 2021). A site's number counts its element's sites in the structure's order.", "Spin–orbit coupling is left out, which can move the gradients at and beside Hf. In our tests it moved some heavy elements' by next to nothing, and Bi's in Bi₂Se₃ by over half."], "caution": "Some of these results are doubtful; see the notes after them.", "values": {"sites": {"Hf": {"Vzz_1e21_V_per_m2": 42.1, "asymmetry": 0.0, "isotope": "177Hf", "quadrupole_coupling_size_MHz": 3432, "highest_NQR_line_MHz": 736}, "Rh1": {"Vzz_1e21_V_per_m2": 0.0}, "Rh2": {"Vzz_1e21_V_per_m2": 1.35, "asymmetry": 0.0}, "Ge": {"Vzz_1e21_V_per_m2": 2.39, "asymmetry": 0.0, "Vzz_axis": "along ⟨100⟩ (towards a neighbouring Rh)", "isotope": "73Ge", "quadrupole_coupling_size_MHz": 11.3, "highest_NQR_line_MHz": 1.89}}}, "structure": {"cell": {"a": 8.117}, "sites": [["Hf", "8c", 0.25, 0.25, 0.25], ["Rh", "2a", 0, 0, 0], ["Rh", "12d", 0.25, 0, 0.5], ["Ge", "12e", 0.3142, 0, 0]], "relaxed_in": "r²SCAN", "starting_structure": "a calculated one from the Alexandria database"}, "ground_state": {"method": "r²SCAN", "program": "dft", "energy_above_hull_meV_per_atom": 0, "magnetic_order": "none"}, "notes_on_the_results": {"notes": ["Among the atoms of Ge, Vzz lies along 3 different directions.", "By Löwdin's projections, Ge's p orbital along the axis of Vzz holds 0.95 electrons, and the two across it 1.03 each on average. These counts move charge from anions to cations, so they compare only between sites with like neighbours, and to about 0.03 electron. In our tests an imbalance of under 0.2 electron followed the gradient poorly.", "At Hf and Rh2, a coarser mesh of k-points may change the gradient by up to a quarter, or by 0.04 × 10²¹ V/m² where it is small."]}, "run_times": {"this_property": ["r²SCAN single point with electric field gradients (17 atoms, 9×9×9 k-mesh): 19 s on 16 vCPUs (Intel Xeon).", "r²SCAN single point with electric field gradients (17 atoms, 7×7×7 k-mesh): 28 s on 4 vCPUs (Intel Xeon).", "r²SCAN single point (17 atoms, 7×7×7 k-mesh): 58 s on 4 vCPUs (Intel Xeon).", "Together these used 11 vCPU-minutes."]}}